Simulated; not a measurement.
{"formula": "Fe6CN", "space_group": "R-3", "property": "plasma frequency and Fermi velocity", "method": {"name": "r²SCAN", "program": "The DFT code and BoltzTraP2 26.3.1", "known_error": "In our tests on 28 metals, its plasma frequencies missed the measured ones by 13% in the median and were mostly too high, most of all in the magnets Fe and FeSn, at 1.7 and 2.6 times the measured."}, "notes": ["BoltzTraP2 interpolated the bands from 464 irreducible k-points. The sums over the Fermi surface are at 300 K, without spin–orbit coupling. The plasma frequency is Drude's, unscreened. All electrons are taken to have one mean free path λ, which isn't calculated. Correlations that make electrons heavier are left out.", "These are the figures of the magnetic order that is given, and can change much with that order.", "The remaining notes are on the crystal's structure and ground state.", "r²SCAN can give a metal moments that are too large, or that the real one lacks, and can choose the wrong order."], "values": {"plasma_frequency_eV": 3.6, "rms_fermi_velocity_1e5_m_per_s": 2.72, "resistivity_times_mean_free_path_1e-16_ohm_m2": 11.2, "lowest_plasma_frequency_eV": 3.57, "highest_plasma_frequency_eV": 3.65, "resistivity_times_mean_free_path_along_best_axis_1e-16_ohm_m2": 11.2, "resistivity_times_mean_free_path_along_worst_axis_1e-16_ohm_m2": 11.2, "spin_polarisation_of_current_percent": -3}, "structure": {"cell": {"a": 4.645, "c": 13.112}, "sites": [["Fe", "18f", 0.0012, 0.3184, 0.7503], ["C", "3a", 0, 0, 0], ["N", "3b", 0, 0, 0.5]], "relaxed_in": "r²SCAN", "starting_structure": "a calculated one from the Alexandria database"}, "ground_state": {"method": "r²SCAN", "program": "dft", "energy_above_hull_meV_per_atom": 150, "magnetic_order": "ferromagnetic"}, "notes_on_the_results": {"notes": ["The plasma frequency is 3.57 eV in the ab plane and 3.65 along c, with a root mean square of 3.60.", "The mean plasma frequency is 2.51 eV for the majority spin and 2.58 eV for the minority spin, which add in squares. In these sums the two spins have 0.22 and 0.46 states per eV and atom, with root-mean-square velocities of 3.34 and 2.38 × 10⁵ m/s. With one relaxation time, the current's spin polarisation is 3%, in favour of the minority spin."]}, "run_times": {"this_property": ["r²SCAN single point with band energies, 3 runs (8 atoms, 1,350 k-points, spin-polarised): from 12 s (bands at 172 k-points) to 21 s (bands at 320 k-points) on 16 vCPUs (AMD EPYC), summing to 52 s.", "BoltzTraP2, band interpolation and Boltzmann transport, 2 runs (8 atoms, 12 bands): 5 s (172 irreducible k-points) and 6 s (464 irreducible k-points) on 4 vCPUs (AMD EPYC).", "Together these used 15 vCPU-minutes."]}}